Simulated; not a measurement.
{"formula": "CaZnAsF", "space_group": "P4/nmm", "property": "phonon spectrum", "method": {"name": "harmonic phonons by finite displacements in r²SCAN", "program": "The DFT code for the forces and phonopy 4.13 for the interpolation, with our own scripts for the force constants and sums", "known_error": "In our tests of r²SCAN on insulators without moments, the highest optical frequency at Γ, without any longitudinal shift, was typically 1.3% from the measured one (91 crystals) and the entropy at 298 K 1.2% (62), with nine in ten within about 6 and 4%, but one soft polar mode was 30% too low."}, "notes": ["The force constants are from frozen waves at 7 distinct wavevectors, on a superlattice that is at least 11 Å across.", "The LO–TO splitting is from Born charges and ε∞ found by perturbation theory with r²SCAN.", "The optical frequencies at Γ are without the shift of the longitudinal modes.", "The sums over the modes are given whether or not the crystal survives to each temperature, and leave out anharmonicity and thermal expansion.", "An instability between the calculated wavevectors could be missed, as could a weak one to a uniform strain.", "The Debye temperature is that of a Debye spectrum with the same mean frequency, and can lie far from the usual one, which rests on the sound waves.", "The dispersion's lines are in the reciprocal axes of the conventional cell, and run from Γ up to the wave that doubles the primitive cell. A point with * is interpolated, which is least sure for the lowest branches, and can make a real mode imaginary. At ζ = 0 the longitudinal modes have their shift for that direction.", "The remaining notes are on the crystal's structure and ground state.", "The gap in r²SCAN is typically 20 to 30% too narrow, by our tests."], "values": {"has_imaginary_modes": false, "highest_frequency_cm-1": 415, "optical_frequencies_at_gamma_cm-1": [79, 79, 98, 98, 118, 127, 156, 156, 162, 162, 191, 191, 195, 216, 234, 245, 245, 245, 307, 314, 314], "highest_longitudinal_frequency_at_gamma_cm-1": 415, "frequencies_at_zone_boundary_cm-1": {"Z": [41, 41, 52, 52, 68, 108, 111, 111, 128, 150, 150, 164, 164, 191, 191, 202, 233, 246, 246, 246, 249, 314, 314, 415], "M": [73, 73, 107, 107, 123, 123, 151, 151, 153, 153, 181, 181, 184, 184, 199, 199, 220, 220, 247, 247, 253, 253, 342, 342], "X": [75, 75, 76, 76, 125, 125, 134, 134, 139, 139, 172, 172, 188, 188, 203, 203, 237, 237, 258, 258, 278, 278, 305, 305], "A": [76, 76, 107, 107, 125, 125, 146, 146, 153, 153, 182, 182, 189, 189, 199, 199, 223, 223, 244, 244, 253, 253, 340, 340], "R": [77, 77, 77, 77, 114, 114, 133, 133, 135, 135, 173, 173, 196, 196, 201, 201, 236, 236, 256, 256, 278, 278, 310, 310]}, "dispersion_cm-1": {"(ζ, 0, 0)": {"ζ = 0": [0, 0, 0, 79, 81, 98, 98, 118, 127, 156, 162, 162, 187, 191, 191, 195, 216, 234, 245, 245, 302, 307, 314, 314], "ζ = 1/8*": [22, 28, 51, 85, 87, 100, 108, 117, 126, 158, 160, 176, 189, 191, 191, 195, 214, 231, 236, 247, 297, 308, 312, 314], "ζ = 1/4*": [42, 54, 80, 100, 101, 105, 110, 126, 132, 152, 161, 186, 192, 194, 197, 200, 215, 217, 239, 253, 280, 304, 309, 313], "ζ = 3/8*": [60, 71, 80, 92, 110, 119, 127, 137, 139, 144, 166, 180, 185, 193, 201, 203, 225, 234, 246, 264, 269, 293, 303, 311], "ζ = 1/2": [75, 75, 76, 76, 125, 125, 134, 134, 139, 139, 172, 172, 188, 188, 203, 203, 237, 237, 258, 258, 278, 278, 305, 305]}, "(ζ, ζ, 0)": {"ζ = 0": [0, 0, 0, 79, 81, 98, 98, 118, 127, 156, 162, 162, 187, 191, 191, 195, 216, 234, 245, 245, 302, 307, 314, 314], "ζ = 1/8*": [37, 45, 61, 86, 98, 105, 110, 118, 122, 162, 170, 174, 189, 192, 194, 197, 212, 225, 233, 245, 290, 302, 314, 320], "ζ = 1/4*": [65, 71, 99, 103, 106, 116, 121, 127, 134, 169, 172, 182, 187, 191, 206, 208, 217, 225, 225, 248, 266, 275, 326, 329], "ζ = 3/8*": [71, 75, 108, 114, 115, 119, 129, 138, 152, 163, 181, 182, 183, 189, 210, 216, 221, 221, 236, 239, 252, 264, 337, 338], "ζ = 1/2": [73, 73, 107, 107, 123, 123, 151, 151, 153, 153, 181, 181, 184, 184, 199, 199, 220, 220, 247, 247, 253, 253, 342, 342]}, "(0, 0, ζ)": {"ζ = 0": [0, 0, 0, 79, 79, 98, 98, 127, 140, 156, 156, 162, 162, 191, 191, 195, 234, 245, 245, 245, 249, 314, 314, 415], "ζ = 1/8*": [12, 12, 21, 75, 75, 101, 101, 127, 136, 155, 155, 163, 163, 191, 191, 196, 234, 245, 245, 245, 249, 314, 314, 415], "ζ = 1/4*": [24, 24, 42, 68, 68, 106, 106, 127, 127, 153, 153, 164, 164, 191, 191, 199, 233, 246, 246, 246, 249, 314, 314, 415], "ζ = 3/8*": [35, 35, 59, 59, 59, 110, 110, 115, 127, 150, 150, 164, 164, 191, 191, 201, 233, 246, 246, 246, 249, 314, 314, 415], "ζ = 1/2": [41, 41, 52, 52, 68, 108, 111, 111, 128, 150, 150, 164, 164, 191, 191, 202, 233, 246, 246, 246, 249, 314, 314, 415]}}, "density_of_states": {"bin_width_cm-1": 25, "percent_of_modes": [0, 1, 6, 6, 14, 10, 8, 15, 11, 10, 7, 3, 6, 3, 0, 0, 0]}, "mean_frequency_cm-1": 182, "mean_frequency_by_element_cm-1": {"Ca": 177, "Zn": 137, "As": 155, "F": 258}, "debye_temperature_of_the_mean_frequency_K": 348, "widest_gap_cm-1": 0, "zero_point_energy_meV_per_atom": 33.8, "vibrational_free_energy_meV_per_atom": {"50 K": 33, "100 K": 30, "200 K": 13, "298 K": -15, "600 K": -143, "1000 K": -372}, "vibrational_entropy_J_per_K_mol_atoms": {"50 K": 2.8, "100 K": 10.0, "200 K": 22.7, "298 K": 31.7, "600 K": 48.4, "1000 K": 61.0}, "isochoric_heat_capacity_J_per_K_mol_atoms": {"50 K": 6.1, "100 K": 14.7, "200 K": 21.4, "298 K": 23.2, "600 K": 24.5, "1000 K": 24.8}, "isochoric_specific_heat_at_298_K_J_per_g_K": 0.465, "mean_on_site_force_constant_N_per_m": {"Ca": 84, "Zn": 83, "As": 119, "F": 79}, "rms_displacement_along_one_axis_at_298_K_Å": {"Ca": 0.101, "Zn": 0.106, "As": 0.093, "F": 0.101}, "rms_displacement_along_one_axis_at_0_K_Å": {"Ca": 0.053, "Zn": 0.048, "As": 0.042, "F": 0.062}, "rms_displacement_by_axis_at_298_K_Å": {"Ca": {"c": 0.106, "perpendicular to c": 0.098}, "Zn": {"c": 0.118, "perpendicular to c": 0.1}, "As": {"c": 0.094, "perpendicular to c": 0.092}, "F": {"c": 0.104, "perpendicular to c": 0.099}}}, "structure": {"origin_choice": 2, "cell": {"a": 3.972, "c": 8.783}, "sites": [["Ca", "2c", 0.25, 0.25, 0.3562], ["Zn", "2a", 0.75, 0.25, 0], ["As", "2c", 0.25, 0.25, 0.8196], ["F", "2b", 0.75, 0.25, 0.5]], "relaxed_in": "r²SCAN", "starting_structure": "a calculated one from the Alexandria database"}, "ground_state": {"method": "r²SCAN", "program": "dft", "energy_above_hull_meV_per_atom": 29, "magnetic_order": "none"}, "notes_on_the_results": {"notes": ["The zone's boundary is listed only where a wave doubles the cell. The softest mode there has 56% of its kinetic energy on Zn and 44% on As, and moves the atoms mostly perpendicular to c. Zn moves furthest.", "The spectrum has no gap wider than 6 cm⁻¹."]}, "run_times": {"this_property": ["r²SCAN single point, 9 runs (8 atoms, 256 k-points): 12 to 32 s each on 4 vCPUs (AMD EPYC), summing to 3.9 min.", "r²SCAN single point, 22 runs: from 9 s (16 atoms, 128 k-points) to 43 s (32 atoms, 64 k-points) on 16 vCPUs (AMD EPYC), summing to 9.1 min.", "r²SCAN DFPT permittivity and Born charges with their ground state (8 atoms, 192 k-points, 605-point k-mesh for the density and further k-points of its own for the field's response): 30 s on 16 vCPUs (AMD EPYC).", "phonopy, phonon spectrum and thermal properties from given force constants (8 atoms): 2 s on 4 vCPUs (Intel Xeon).", "phonopy, phonon density of states from given force constants (8 atoms): 1 s on 4 vCPUs (Intel Xeon).", "phonopy, phonon dispersion from given force constants (8 atoms): 1 s on 4 vCPUs (Intel Xeon).", "Together these used 2.8 vCPU-hours."]}}